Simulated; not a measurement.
{"material": "amorphous Ge₃₁Te₆₉", "nominal_atomic_percent": {"Ge": 31.0, "Te": 69.0}, "how_its_cells_were_made": "A learned potential (a NEP) cooled 6 melts of about 100 atoms (starting temperature 1200 K) at 0.7 to 2.1 K/ps, under 0.3 GPa, and another, PET-MAD, annealed them. VASP, in r²SCAN+rVV10 without spin, then relaxed each glass's atoms and volume at 0 K. The melts were cooled under a load, which was chosen to bring six trial glasses near their measured densities. So fast a quench leaves more disorder than a real glass has, and the composition may really crystallise or unmix.", "cells": 6, "density": {"method": "The volume that VASP's r²SCAN+rVV10 gave after the learned potential's quench.", "known_error": "It was about 4% under the measured density in 32 chalcogenide glasses and films.", "g_per_cm3": 5.4}, "thermal_conductivity": {"method": "Calculated by the harmonic theory of Allen and Feldman, in r²SCAN+rVV10 without spin, by our plane-wave PAW DFT code. That relaxed each cell's atoms again at its volume, to 0.003 eV/Å, and found its force constants by perturbation theory, at 300 eV and Γ. They were interpolated to 4×4×4 wavevectors, with the long-ranged forces of the Born charges. Those forces are left out in cells 1, 2, 3, 4 and 5, where the filled and empty levels at that k-point, which may be a defect's, lie within 0.5 eV, and the levels there are smeared by 0.05 eV. A mode's diffusivity sums its couplings to the others by the heat flux, and we gave that sum's delta function a Gaussian's standard deviation of 0.28 meV, which is four spacings of the lower half of the modes. The modes have Bose–Einstein statistics, and the structure is frozen at every temperature. Anharmonicity, the long free paths of sound waves, any electrons' heat and a film's interfaces are left out.", "known_error": "It usually reads low, and it failed its check on changes. For about 35 chalcogenide glasses and films at room temperature, it gave a median of about 0.75 of the measured value, and 0.6 to 1.15 for eight in ten. Most bulk selenides read about 0.7, as did Ge₂Sb₂Te₅, the best-measured film, while one laboratory's films and two Te-rich glasses mostly read high. It followed the changes among bulk Ge–Ga–Se glasses, but among like tellurides it did worse than assuming none. Other temperatures are unchecked, and many such glasses soften or crystallise below 600 K.", "numerical_tests": "In tests on about ten chalcogenide cells, another k-point moved the value at 300 K by up to 4%, and the recommended 500 eV by about 1% at most. Leaving out the Born charges' forces lowered it by 2 to 6%. VASP's force constants, with our own sum, gave 7% more in one cell. Twice the atoms moved GeSe₂'s by −1 ± 3%.", "at_300_k_w_per_m_k": 0.126, "its_standard_error_over_the_cells": 0.002, "by_cell_at_300_k_w_per_m_k": {"1": 0.121, "2": 0.13, "3": 0.131, "4": 0.129, "5": 0.129, "6": 0.118}, "thermal_diffusivity_at_300_k_mm2_per_s": 0.107, "by_temperature_w_per_m_k": {"100 K": 0.119, "150 K": 0.123, "200 K": 0.125, "250 K": 0.126, "300 K": 0.126, "400 K": 0.127, "500 K": 0.127, "600 K": 0.127}}, "minimum_thermal_conductivity": {"method": "Cahill and Pohl's formula, for comparison, with the speeds of sound from Voigt's averages of VASP's r²SCAN+rVV10 elastic constants. For those a learned potential proposed how the ions follow a strain.", "known_error": "It reads high. For about 35 chalcogenides, the value at 300 K was a median 1.3 times the measured one, and 1.1 to 2.1 for eight in ten. Such cells' Young's moduli average about 14% under the measured ones, so the speeds are probably a little low.", "longitudinal_and_transverse_speeds_km_per_s": [2.24, 1.23], "at_300_k_w_per_m_k": 0.25, "at_high_temperature_w_per_m_k": 0.25}, "thermodynamics": {"method": "Our harmonic sums over the same r²SCAN+rVV10 modes of our DFT code, at constant volume.", "known_error": "They weren't checked against measurements. They leave out anharmonicity, expansion, the glass transition and the configurational entropy.", "heat_capacity_j_per_g_k": {"100 K": 0.179, "150 K": 0.201, "200 K": 0.211, "250 K": 0.216, "300 K": 0.219, "400 K": 0.222, "500 K": 0.223, "600 K": 0.224}, "vibrational_entropy_at_300_k_j_per_k_and_mole_of_atoms": 47.3, "zero_point_energy_mev_per_atom": 20.2}, "vibrations": {"method": "Our sums over the same harmonic r²SCAN+rVV10 modes and Allen–Feldman diffusivities of our DFT code, with the cells pooled. A participation ratio is 1 where all atoms share a mode's energy equally.", "known_error": "They weren't checked against measurements. In four cells of various glasses, VASP's wavenumbers agreed within about 5 cm⁻¹ (root mean square). So small a cell describes the lowest band poorly, and overstates a localised mode's participation ratio.", "columns": ["per cent of the modes", "their mean diffusivity in mm²/s", "per cent of the conductivity at 300 K", "their mean participation ratio at Γ", "per cent of the infrared intensity at Γ, by the Born charges of cell 6"], "by_wavenumber_per_cm": {"0 to 20": [3.3, 0.446, 14.0, 0.35, 0.4], "20 to 40": [11.4, 0.255, 27.9, 0.44, 2.6], "40 to 60": [15.8, 0.175, 26.5, 0.46, 7.1], "60 to 80": [16.0, 0.121, 18.5, 0.45, 7.3], "80 to 100": [9.9, 0.073, 6.9, 0.33, 8.5], "100 to 120": [4.5, 0.024, 1.0, 0.13, 5.3], "120 to 140": [7.1, 0.025, 1.7, 0.15, 8.0], "140 to 160": [5.8, 0.017, 0.9, 0.11, 13.3], "160 to 180": [5.8, 0.012, 0.6, 0.08, 9.2], "180 to 200": [5.3, 0.01, 0.5, 0.08, 12.0], "200 to 220": [7.6, 0.014, 0.9, 0.09, 13.6], "220 to 240": [6.0, 0.012, 0.6, 0.07, 11.8], "240 to 260": [1.5, 0.004, 0.0, 0.04, 1.0], "260 to 280": [0.3, 0.001, 0.0, 0.03, 0.0]}}, "notes_on_the_results": {"remarks": ["1 of the 6 melts showed Bragg peaks at first, and ended amorphous only when cooled again, faster."]}, "run_times": ["r²SCAN+rVV10 relaxation, perturbation theory and Allen–Feldman sums in our DFT code, 5 runs (100 atoms): 2,903 to 3,117 s each on 16 vCPUs (AMD EPYC).", "r²SCAN+rVV10 relaxation, perturbation theory with a field and Allen–Feldman sums in our DFT code (100 atoms): 2,981 s on 16 vCPUs (AMD EPYC)."]}